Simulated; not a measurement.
{"material": "amorphous Fe₃₀Co₂₇Cr₂₇Nb₁₆", "nominal_atomic_percent": {"Co": 27.0, "Cr": 27.0, "Fe": 30.0, "Nb": 16.0}, "how_its_cells_were_made": "The learned potential PET-OMat-S 1.0 cooled 4 melts of about 100 atoms (starting temperature 1600 to 1800 K) at 12 to 43 K/ps, with its pressure corrected to DFT's, to 45% of their starting temperature, and then to 300 K in a few ps. VASP, in r²SCAN at one k-point, with collinear spin from a ferromagnetic start, then relaxed each glass's atoms and volume at 0 K. So fast a quench leaves more disorder than a real glass has, and the composition may really crystallise or unmix.", "cell": "Number 1 of 4. One cell's values scatter about the glass's.", "atoms_in_the_cell": {"Co": 26, "Cr": 26, "Fe": 29, "Nb": 16}, "structure": {"method": "A learned potential's quench, relaxed in r²SCAN by VASP.", "cubic_cell_side_angstrom": 10.817, "positions_angstrom": {"Co": [[0.53, 4.76, 1.46], [8.69, 7.96, 1.85], [7.38, 4.39, 2.4], [0.59, 0.48, 6.41], [10.05, 0.83, 1.8], [8.25, 10.25, 3.0], [1.67, 4.91, 7.88], [2.64, 2.59, 8.84], [7.73, 0.54, 1.0], [7.71, 2.62, 7.01], [0.62, 6.15, 10.01], [4.35, 8.03, 2.62], [9.0, 8.49, 4.44], [8.81, 8.55, 7.08], [9.54, 6.31, 5.69], [4.89, 8.63, 9.99], [5.34, 6.35, 8.95], [9.79, 4.24, 7.16], [3.52, 3.96, 4.11], [0.81, 2.18, 0.56], [5.71, 6.12, 6.74], [9.42, 9.69, 0.41], [9.85, 10.14, 8.47], [7.06, 9.7, 5.41], [1.25, 7.08, 6.08], [3.52, 8.94, 7.21]], "Cr": [[0.26, 7.65, 0.97], [0.3, 2.68, 2.91], [2.26, 0.65, 2.68], [4.9, 10.81, 8.69], [6.48, 4.19, 8.18], [6.42, 9.16, 1.24], [4.98, 10.53, 6.11], [4.78, 4.3, 1.71], [3.68, 9.84, 1.23], [2.65, 10.29, 4.91], [10.53, 9.46, 2.68], [9.64, 1.12, 10.21], [2.89, 1.3, 0.08], [10.65, 6.65, 7.91], [4.96, 8.29, 5.21], [5.3, 3.85, 5.9], [1.05, 10.3, 0.6], [3.1, 3.2, 6.47], [4.61, 6.48, 0.53], [1.2, 9.2, 7.38], [9.62, 1.7, 7.94], [2.49, 3.31, 2.07], [6.65, 4.7, 10.57], [6.54, 6.5, 1.76], [6.07, 8.52, 7.68], [6.7, 8.33, 3.42]], "Fe": [[2.85, 0.73, 7.23], [1.06, 0.71, 8.93], [9.26, 7.8, 9.82], [4.45, 1.72, 1.95], [1.95, 8.8, 2.64], [9.93, 2.6, 5.37], [5.8, 3.04, 3.62], [6.52, 2.5, 1.27], [4.72, 2.88, 10.19], [2.47, 7.81, 0.33], [5.46, 0.39, 0.25], [2.82, 9.82, 9.47], [5.14, 2.01, 7.48], [8.21, 6.33, 3.51], [0.87, 2.68, 7.18], [8.66, 3.79, 9.22], [7.22, 0.22, 7.44], [0.62, 8.69, 9.55], [9.03, 3.09, 0.94], [4.11, 1.69, 4.79], [9.64, 4.43, 3.34], [0.01, 0.49, 4.04], [1.69, 2.06, 4.87], [6.63, 1.52, 5.35], [7.37, 7.27, 5.66], [0.39, 9.07, 5.05], [6.98, 7.33, 10.4], [4.08, 4.46, 8.36], [2.73, 7.84, 4.54]], "Nb": [[8.05, 6.25, 8.14], [0.89, 4.67, 5.21], [5.52, 10.78, 3.38], [0.16, 3.7, 9.64], [7.09, 1.89, 9.6], [3.4, 5.87, 6.07], [9.15, 5.71, 0.73], [2.62, 6.01, 2.62], [7.76, 4.47, 5.31], [0.02, 6.82, 3.47], [5.38, 5.85, 3.98], [9.1, 0.04, 5.7], [7.52, 9.77, 9.56], [2.88, 7.07, 8.75], [8.25, 1.98, 3.3], [2.65, 4.75, 10.61]]}}, "density": {"method": "The volume that VASP's r²SCAN gave after the learned potential's quench.", "known_error": "Against 31 measured amorphous metals it was 3% high on average, and its root-mean-square error in a change was 9%.", "g_per_cm3": 7.86}}